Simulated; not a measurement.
{"material": "amorphous B₄₄Si₃₉Ge₁₇ oxide", "nominal_atomic_percent": {"B": 15.83, "Ge": 6.12, "O": 64.03, "Si": 14.03}, "how_its_cells_were_made": "The learned potential PET-MAD-S 1.6 cooled 6 melts of about 100 atoms (starting temperature 3900 to 4500 K) at 110 to 120 K/ps, with its pressure corrected to DFT's, to 45% of their starting temperature, and then to 300 K in a few ps. VASP, in r²SCAN+rVV10 without spin, then relaxed each glass's atoms and volume at 0 K. Springs kept the hot anions from pairing. So fast a quench leaves more disorder than a real glass has, and the composition may really crystallise or unmix.", "cell": "Number 4 of 6. One cell's values scatter about the glass's.", "atoms_in_the_cell": {"B": 16, "Ge": 6, "O": 64, "Si": 14}, "structure": {"method": "A learned potential's quench, last relaxed in r²SCAN+rVV10 by our DFT code.", "cubic_cell_side_angstrom": 11.122, "positions_angstrom": {"B": [[5.66, 9.22, 2.02], [4.17, 5.06, 11.08], [10.56, 1.03, 5.0], [0.25, 9.79, 7.91], [10.92, 5.04, 8.43], [0.69, 2.21, 9.4], [9.16, 9.04, 7.43], [6.92, 10.82, 10.43], [8.1, 6.66, 1.61], [5.33, 8.96, 5.8], [7.63, 3.63, 9.84], [1.75, 6.12, 7.47], [5.67, 5.86, 1.89], [0.77, 8.65, 10.17], [1.74, 10.05, 5.79], [9.28, 6.88, 6.43]], "Ge": [[8.34, 9.22, 1.18], [2.93, 7.35, 9.61], [3.24, 1.27, 4.74], [7.43, 5.51, 7.93], [3.54, 3.0, 9.12], [3.33, 4.32, 6.19]], "O": [[5.31, 9.06, 7.18], [9.24, 0.76, 4.81], [8.72, 3.01, 10.37], [6.99, 0.39, 9.26], [5.31, 6.47, 3.06], [1.93, 2.39, 8.9], [6.97, 5.92, 1.46], [6.27, 1.78, 7.15], [2.77, 7.02, 3.69], [6.03, 9.93, 5.13], [6.19, 8.42, 9.68], [5.66, 10.57, 10.93], [10.79, 4.05, 7.49], [10.99, 1.92, 5.94], [7.11, 0.5, 3.32], [4.47, 1.52, 9.06], [7.42, 2.62, 4.89], [8.98, 6.26, 7.62], [8.92, 6.55, 2.7], [8.74, 2.46, 7.23], [7.86, 8.99, 7.79], [0.35, 0.47, 4.15], [7.64, 4.98, 9.57], [8.89, 2.4, 2.74], [2.79, 6.9, 7.92], [9.15, 6.19, 5.28], [1.45, 7.52, 10.53], [2.87, 2.75, 5.57], [5.05, 8.46, 1.04], [1.14, 8.76, 2.41], [0.94, 9.13, 8.89], [4.31, 5.26, 5.09], [2.78, 10.91, 5.55], [4.94, 10.12, 2.77], [4.0, 4.06, 7.8], [9.66, 8.19, 6.46], [3.72, 3.83, 10.64], [0.77, 0.09, 1.59], [7.0, 9.12, 2.3], [0.15, 6.93, 3.95], [2.59, 1.31, 3.13], [8.07, 10.38, 11.02], [6.5, 2.95, 9.52], [10.87, 1.67, 8.56], [4.01, 6.21, 10.36], [4.78, 5.11, 1.18], [10.48, 4.92, 9.72], [10.24, 4.51, 3.69], [1.56, 8.92, 5.04], [8.44, 7.57, 0.62], [0.04, 9.32, 11.1], [3.67, 8.92, 9.89], [6.29, 6.77, 7.68], [0.57, 6.15, 8.16], [6.94, 4.32, 6.78], [9.75, 9.69, 2.09], [0.38, 2.55, 2.52], [10.01, 9.92, 8.02], [4.73, 7.92, 5.16], [0.28, 2.66, 10.63], [0.92, 10.29, 6.85], [10.03, 4.21, 1.13], [4.93, 1.11, 4.46], [1.89, 5.29, 6.4]], "Si": [[4.25, 6.67, 4.27], [6.05, 1.6, 8.74], [10.15, 3.41, 2.53], [5.07, 9.07, 10.66], [9.91, 6.08, 3.87], [7.34, 2.79, 6.48], [1.02, 1.11, 2.81], [1.42, 7.92, 3.78], [5.76, 10.96, 3.92], [10.34, 2.51, 7.29], [8.16, 1.57, 3.92], [6.42, 8.34, 8.09], [0.16, 9.71, 1.55], [10.15, 3.7, 10.73]]}}, "density": {"method": "The volume that VASP's r²SCAN+rVV10 gave after the learned potential's quench.", "known_error": "It was 4% from the measured density (root mean square) in 45 oxide glasses and dense films.", "g_per_cm3": 2.44}, "thermal_conductivity": {"method": "Calculated by the harmonic theory of Allen and Feldman, in r²SCAN+rVV10 without spin, by our plane-wave PAW DFT code. That relaxed the cell's atoms again at its volume, to 0.003 eV/Å, and found its force constants by perturbation theory, at 500 eV and Γ. They were interpolated to 4×4×4 wavevectors, with the long-ranged forces of the Born charges. A mode's diffusivity sums its couplings to the others by the heat flux, and we gave that sum's delta function a Gaussian's standard deviation of 1.7 meV, which is four spacings of the lower half of the modes. The modes have Bose–Einstein statistics, and the structure is frozen at every temperature. Anharmonicity, the long free paths of sound waves, any electrons' heat and a film's interfaces are left out.", "known_error": "It usually reads low, and it failed its check on films. For about 55 bulk oxide glasses at room temperature, it gave a median 0.8 of the measured value, and 0.65 to 1.1 for eight in ten. About a quarter of those were measured as diffusivities, which we multiplied by our own heat capacities. For 19 oxide and nitride films the median was 0.8 too, but that range was 0.5 to 1.6, and it predicted the changes between one laboratory's films no better than assuming none. In–Zn and In–Ga–Zn oxides read 0.45 to 0.75, and no oxide of Hf or Zr could be checked. Other temperatures are nearly unchecked, and the cold values can be much lower still, as Si₃N₄'s was at 100 K.", "at_300_k_w_per_m_k": 0.64, "along_x_y_and_z_at_300_k_w_per_m_k": [0.618, 0.607, 0.696], "by_temperature_w_per_m_k": {"100 K": 0.362, "150 K": 0.469, "200 K": 0.543, "250 K": 0.597, "300 K": 0.64, "400 K": 0.705, "500 K": 0.75, "600 K": 0.782}}, "dielectric_response": {"method": "Perturbation theory in r²SCAN+rVV10 by our DFT code, on a shifted 2×2×2 mesh, with the ions' part from the harmonic modes at Γ. One soft mode can dominate that part in a cell.", "known_error": "These weren't themselves checked against measurements. In 356 oxide cells both constants were a median 2% above those of a method in VASP, whose static constant erred by about 25% against measured oxides. That one was 1.6 to 1.8 times too high for five of nine films with much La or Zr, and only 0.4 to 0.6 of the four highest measured constants, those of Nb₂O₅, SrTa₂O₆, LaLuO₃ and a bismuth borate.", "electronic_dielectric_constant": 2.27, "static_dielectric_constant": 4.01, "mean_born_charges_e": {"B": 2.27, "Ge": 3.22, "O": -1.59, "Si": 3.28}}, "run_times": ["r²SCAN+rVV10 relaxation, perturbation theory with a field and Allen–Feldman sums in our DFT code (100 atoms): 463 s on 16 vCPUs (AMD EPYC)."]}